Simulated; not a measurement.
{"series": "Wet etching by H₂O₂, keeping its O–O bond, with 3 further water molecules: MO₂(OH)–NHMO₂OH", "what_changes": "the element M", "about": "These values are gathered from the members' own records, and the series may have further members that aren't given here. A pair of members is compared in the methods that have both. The methods disagree on it if two put it in opposite orders, each by more than any stated margin, and it's otherwise too close to tell if one is within that margin. Signs are counted likewise. A percentage is null where the mean size is within the margin. Agreement between methods doesn't show that they're right.", "quantities": [{"quantity": "the free-energy barrier at 25 °C, in kJ/mol, as the largest rise from the separate reactants, their complex or an intermediate", "methods_and_checks": ["Each cluster is a free molecule, whose name gives the bond that breaks after a dash, or as atoms 1 and 2 of its SMILES, and one step's rate isn't a film's etch rate. The functionals' values are def2-TZVPD single points by PySCF 2.15.1, in SMD water unless another continuum is named, on B3LYP-D4's structures, which a learned potential proposed, and with B3LYP-D4's vibrations. Any CCSD(T) is Psi4 1.11's DLPNO, with MP2's correction to the basis limit and ωB97M-V's solvation. The separate reactants are the cluster alone, and the etchant with its waters, each at 1 mol/L but for water, which is pure. Every method's barrier is along the path whose top is the lowest found by ωB97M-V, though it may start from a minimum beside that path, and every method's highest free energy is on that same path, which needn't be the lowest by the other methods. These calculations missed their check against measurements. ωB97M-V's barriers are 13 kJ/mol (17%) off on average for molecules in water, and order 49 of 53 clearly different pairs rightly, but its differences are about as far off as the measured ones are large. Against films' etch rates it's 27 kJ/mol (30%) off for Si, Ge and their compounds, and 44 (54%) too low for metals' oxides. It orders only 24 of 35 clear pairs of films rightly, and wrongly makes nitride faster than silica in dilute HF, and Ge slower than Si in H₂O₂.", "A metal starts with at most four neighbours here, fewer than it has in many solids, and so may react far more easily than its film. Its levels include its uptake of water, which is taken to be fast, so they aren't like for like with a nonmetal's. It can take up only the case's own few waters, which it shares with any second metal, so it may still have too few."], "members": [{"member": "MoO₂(OH)–NHMoO₂OH", "note": "Binding first.", "ωB97M-V": 20.7, "PBE0-D3(BJ)": 8.4, "r²SCAN-D4": 6.9, "LC-ωPBE-D3(BJ)": 19.8, "ωB97M-V in C-PCM": 34.8}, {"member": "WO₂(OH)–NHWO₂OH", "note": "Binding first.", "ωB97M-V": 31.2, "PBE0-D3(BJ)": 25.7, "r²SCAN-D4": 26.9, "LC-ωPBE-D3(BJ)": 35.0, "ωB97M-V in C-PCM": 35.1}], "agreement": {"margin": 4.0, "all methods": {"on_each_member's_sign": {"agree": 2, "disagree": 0}, "on_each_pair's_order": {"agree": 0, "disagree": 0, "too_close_to_tell": 1}}, "PBE0-D3(BJ) against ωB97M-V": {"on_each_member's_sign": {"agree": 2, "disagree": 0}, "on_each_pair's_order": {"agree": 1, "disagree": 0}, "mean_difference": -8.9, "mean_absolute_difference_as_percent_of_the_mean_size": 34.3, "mean_absolute_difference_in_changes_between_members_as_percent_of_their_mean_size": 64.8}, "r²SCAN-D4 against ωB97M-V": {"on_each_member's_sign": {"agree": 2, "disagree": 0}, "on_each_pair's_order": {"agree": 1, "disagree": 0}, "mean_difference": -9.05, "mean_absolute_difference_as_percent_of_the_mean_size": 34.9, "mean_absolute_difference_in_changes_between_members_as_percent_of_their_mean_size": 90.5}, "LC-ωPBE-D3(BJ) against ωB97M-V": {"on_each_member's_sign": {"agree": 2, "disagree": 0}, "on_each_pair's_order": {"agree": 1, "disagree": 0}, "mean_difference": 1.45, "mean_absolute_difference_as_percent_of_the_mean_size": 9.1, "mean_absolute_difference_in_changes_between_members_as_percent_of_their_mean_size": 44.8}, "ωB97M-V in C-PCM against ωB97M-V": {"on_each_member's_sign": {"agree": 2, "disagree": 0}, "on_each_pair's_order": {"agree": 0, "disagree": 0, "too_close_to_tell": 1}, "mean_difference": 9.0, "mean_absolute_difference_as_percent_of_the_mean_size": 34.7, "mean_absolute_difference_in_changes_between_members_as_percent_of_their_mean_size": 97.1}}}, {"quantity": "the path's highest free energy above the separate reactants at 25 °C, in kJ/mol", "methods_and_checks": ["Each cluster is a free molecule, whose name gives the bond that breaks after a dash, or as atoms 1 and 2 of its SMILES, and one step's rate isn't a film's etch rate. The functionals' values are def2-TZVPD single points by PySCF 2.15.1, in SMD water unless another continuum is named, on B3LYP-D4's structures, which a learned potential proposed, and with B3LYP-D4's vibrations. Any CCSD(T) is Psi4 1.11's DLPNO, with MP2's correction to the basis limit and ωB97M-V's solvation. The separate reactants are the cluster alone, and the etchant with its waters, each at 1 mol/L but for water, which is pure. Every method's barrier is along the path whose top is the lowest found by ωB97M-V, though it may start from a minimum beside that path, and every method's highest free energy is on that same path, which needn't be the lowest by the other methods. These calculations missed their check against measurements. ωB97M-V's barriers are 13 kJ/mol (17%) off on average for molecules in water, and order 49 of 53 clearly different pairs rightly, but its differences are about as far off as the measured ones are large. Against films' etch rates it's 27 kJ/mol (30%) off for Si, Ge and their compounds, and 44 (54%) too low for metals' oxides. It orders only 24 of 35 clear pairs of films rightly, and wrongly makes nitride faster than silica in dilute HF, and Ge slower than Si in H₂O₂.", "A metal starts with at most four neighbours here, fewer than it has in many solids, and so may react far more easily than its film. Its levels include its uptake of water, which is taken to be fast, so they aren't like for like with a nonmetal's. It can take up only the case's own few waters, which it shares with any second metal, so it may still have too few."], "members": [{"member": "MoO₂(OH)–NHMoO₂OH", "ωB97M-V": 8.1, "PBE0-D3(BJ)": 7.6, "r²SCAN-D4": -8.0, "LC-ωPBE-D3(BJ)": 3.5, "ωB97M-V in C-PCM": 8.6}, {"member": "WO₂(OH)–NHWO₂OH", "ωB97M-V": -15.3, "PBE0-D3(BJ)": -6.5, "r²SCAN-D4": -27.1, "LC-ωPBE-D3(BJ)": -16.6, "ωB97M-V in C-PCM": -37.5}], "agreement": {"margin": 4.0, "all methods": {"on_each_member's_sign": {"agree": 1, "disagree": 1}, "on_each_pair's_order": {"agree": 1, "disagree": 0}}, "PBE0-D3(BJ) against ωB97M-V": {"on_each_member's_sign": {"agree": 2, "disagree": 0}, "on_each_pair's_order": {"agree": 1, "disagree": 0}, "mean_difference": 4.15, "mean_absolute_difference_as_percent_of_the_mean_size": 39.7, "mean_absolute_difference_in_changes_between_members_as_percent_of_their_mean_size": 39.7}, "r²SCAN-D4 against ωB97M-V": {"on_each_member's_sign": {"agree": 1, "disagree": 1}, "on_each_pair's_order": {"agree": 1, "disagree": 0}, "mean_difference": -14.0, "mean_absolute_difference_as_percent_of_the_mean_size": 119.2, "mean_absolute_difference_in_changes_between_members_as_percent_of_their_mean_size": 18.4}, "LC-ωPBE-D3(BJ) against ωB97M-V": {"on_each_member's_sign": {"agree": 1, "disagree": 0, "too_close_to_tell": 1}, "on_each_pair's_order": {"agree": 1, "disagree": 0}, "mean_difference": -2.95, "mean_absolute_difference_as_percent_of_the_mean_size": 25.2, "mean_absolute_difference_in_changes_between_members_as_percent_of_their_mean_size": 14.1}, "ωB97M-V in C-PCM against ωB97M-V": {"on_each_member's_sign": {"agree": 2, "disagree": 0}, "on_each_pair's_order": {"agree": 1, "disagree": 0}, "mean_difference": -10.8, "mean_absolute_difference_as_percent_of_the_mean_size": 97.0, "mean_absolute_difference_in_changes_between_members_as_percent_of_their_mean_size": 97.0}}}, {"quantity": "the free energy of the whole reaction with the neutral reagent, between separate molecules with no explicit water at 25 °C, in kJ/mol", "methods_and_checks": ["Each cluster is a free molecule, whose name gives the bond that breaks after a dash, or as atoms 1 and 2 of its SMILES, and one step's rate isn't a film's etch rate. The functionals' values are def2-TZVPD single points by PySCF 2.15.1, in SMD water unless another continuum is named, on B3LYP-D4's structures, which a learned potential proposed, and with B3LYP-D4's vibrations. Any CCSD(T) is Psi4 1.11's DLPNO, with MP2's correction to the basis limit and ωB97M-V's solvation. The separate reactants are the cluster alone, and the etchant with its waters, each at 1 mol/L but for water, which is pure.", "Against eight measured equilibria, ωB97M-V's net reactions are 28 kJ/mol (109%) too favourable for the four in which HF replaces a borate's OH, and 6 (47%) off on average for the rest."], "members": [{"member": "MoO₂(OH)–NHMoO₂OH", "note": "The form of [NH2][Mo](=[O])(=[O])[OH] that is used has NH₃(Mo) and O(Mo) in place of the named form's NH₂(Mo) and OH(Mo), since none was found that is clearly lower by ωB97M-V.", "ωB97M-V": -50.3, "PBE0-D3(BJ)": -46.6, "r²SCAN-D4": -62.8, "LC-ωPBE-D3(BJ)": -47.8, "CCSD(T)": -58.7, "ωB97M-V in C-PCM": -51.3}, {"member": "WO₂(OH)–NHWO₂OH", "note": "The form of [NH2][W](=[O])(=[O])[OH] that is used has NH₃(W) and O(W) in place of the named form's NH₂(W) and OH(W), since none was found that is clearly lower by ωB97M-V.", "ωB97M-V": -33.3, "PBE0-D3(BJ)": -30.6, "r²SCAN-D4": -47.6, "LC-ωPBE-D3(BJ)": -29.9, "CCSD(T)": -43.5, "ωB97M-V in C-PCM": -34.5}], "agreement": {"margin": 4.0, "all methods": {"on_each_member's_sign": {"agree": 2, "disagree": 0}, "on_each_pair's_order": {"agree": 1, "disagree": 0}}, "PBE0-D3(BJ) against ωB97M-V": {"on_each_member's_sign": {"agree": 2, "disagree": 0}, "on_each_pair's_order": {"agree": 1, "disagree": 0}, "mean_difference": 3.2, "mean_absolute_difference_as_percent_of_the_mean_size": 7.7, "mean_absolute_difference_in_changes_between_members_as_percent_of_their_mean_size": 5.9}, "r²SCAN-D4 against ωB97M-V": {"on_each_member's_sign": {"agree": 2, "disagree": 0}, "on_each_pair's_order": {"agree": 1, "disagree": 0}, "mean_difference": -13.4, "mean_absolute_difference_as_percent_of_the_mean_size": 32.1, "mean_absolute_difference_in_changes_between_members_as_percent_of_their_mean_size": 10.6}, "LC-ωPBE-D3(BJ) against ωB97M-V": {"on_each_member's_sign": {"agree": 2, "disagree": 0}, "on_each_pair's_order": {"agree": 1, "disagree": 0}, "mean_difference": 2.95, "mean_absolute_difference_as_percent_of_the_mean_size": 7.1, "mean_absolute_difference_in_changes_between_members_as_percent_of_their_mean_size": 5.3}, "CCSD(T) against ωB97M-V": {"on_each_member's_sign": {"agree": 2, "disagree": 0}, "on_each_pair's_order": {"agree": 1, "disagree": 0}, "mean_difference": -9.3, "mean_absolute_difference_as_percent_of_the_mean_size": 22.2, "mean_absolute_difference_in_changes_between_members_as_percent_of_their_mean_size": 10.6}, "ωB97M-V in C-PCM against ωB97M-V": {"on_each_member's_sign": {"agree": 2, "disagree": 0}, "on_each_pair's_order": {"agree": 1, "disagree": 0}, "mean_difference": -1.1, "mean_absolute_difference_as_percent_of_the_mean_size": 2.6, "mean_absolute_difference_in_changes_between_members_as_percent_of_their_mean_size": 1.2}}}]}